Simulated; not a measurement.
{"conductor": "NiSi (MnP type)", "space_group": "Pnma", "boundary": "(111) twin boundary", "disorientation_deg": 83, "guest": "S in place of Ni", "series": ["The resistance that guests add to the (111) twin boundary of NiSi (MnP type)", "The resistance that S adds to conductors' grain boundaries"], "method": "Landauer transmission at zero bias between two semi-infinite perfect crystals, from plane-wave PAW DFT in our DFT code, in r²SCAN, PBEsol and LAK (the meta-GGA of Lebeda, Aschebrock and Kümmel), all on one structure. The junction's potential comes from a slab of 160 atoms, with about 15 Å or more of each crystal, k-points that span 38 Å or more, a Gaussian smearing of 0.1 eV and no search for lower electronic states. Each crystal's potential comes from a bulk run of its own. The plane waves fade out smoothly around 480 eV in r²SCAN, 360 eV in PBEsol and 570 eV in LAK. The conductance per area, G, is averaged over the electrons' energies at 300 K, with the atoms at rest, and is summed over 705 inequivalent k-points in r²SCAN, which the program refined. With G₁ and G₂ the perfect crystals' ballistic conductances, the specific resistance is 1/G − (1/G₁ + 1/G₂)/2, a formula that takes the arriving electrons' directions to be randomised. 1 fΩ m² is 10⁻¹⁵ Ω m². Those sizes and methods are of the cell with 2.63 guests per nm². The clean boundary has the same cutoffs, in its own repeat.", "structure_found_by": "The clean boundary is flat, ordered and at 0 K. 1,863 trials on interatomic potentials, ranked by the learned potential PET-MAD, proposed its forms, at the crystal's own composition. r²SCAN relaxed the best in a periodic bicrystal, whose boundaries are about 13 Å apart, and this is the lowest that ended soundly, or the simplest that ties with it. It was then set between two perfect crystals at r²SCAN's lattice, which were held at the offset of that bicrystal's grains, and r²SCAN relaxed the 20 Å between them again, in a slab with about 7 Å or more of each. At 0.88 guests per nm², a learned potential proposed the guest's sites, r²SCAN relaxed 6 of them, and the lowest sound one was taken. Each denser cell starts from that site in a smaller repeat, with no new search, so it needn't be the lowest form at its coverage, and whether it would form wasn't calculated. Every cell was relaxed as a bicrystal with guests at one of its two boundaries, whose grains could part and slide, and then between perfect crystals as the clean one was. The guests are an ordered array, and not a random one. The dilute guest had no moment over 0.1 μB, so no cell has spin.", "tests": "On 15 ordered grain boundaries in 11 conductors, 25 Å of each crystal in the slab changed the resistance by at most 0.5%. Relaxing a region about 10 Å thicker around each of those boundaries changed its resistance by at most 2%. As a second code, SIESTA with TBtrans repeated 200 of our smaller ordered boundaries in PBEsol, on the same structures and by the same formula. Of those, 95 had a guest, and 183 were drawn at random. It gave no result on 2 more. Our DFT code's whole resistance differed from SIESTA's by a median 1.3%, and by at most 20%. In seven null tests, in which the guest was the host's own atom in a shaken supercell, the resistance came within 1.5% of the clean boundary's, and our margin for a real change is twice that. Without the refined run, what the guests add in the main method moved by a median 0.2% of the clean boundary's resistance, and by at most 3%, in 51 cells of 19 cases. A null test at copper's coherent twin was then 3.6% off, so without that run the margin is 7% at a boundary that reflects under a tenth.", "lab_check": "We found no usable measurement of what a known amount of an impurity adds to a boundary's resistance. On elemental metals' clean boundaries this method missed its lab check, as in earlier studies, since real polycrystals resisted up to several times as much.", "the_dilute_site": {"about": "In r²SCAN, PBEsol and RPBE, on r²SCAN's structures, scaled to each method's lattice, at a fixed length and at 0 K. A negative energy favours the boundary over the guest's lowest such site in the bulk. In 20 tests, twice the area moved such an energy by about 0.04 eV on average (3 to 6% of the mean size), and by 0.2 eV at most. The lab check above isn't of these energies.", "sort": "in place of Ni", "distance_from_the_boundary's_plane_A": 0.0, "segregation_energy_eV": {"r²SCAN": -1.69, "PBEsol": -1.56, "RPBE": -1.45}}, "by_coverage": [{"guests_per_nm2": 0.88, "guests'_spacing_along_their_rows_and_between_those_A": [10.1, 11.3], "doubts": ["Some of these results are doubtful; see the notes after them."], "results": {"r²SCAN": {"specific_resistance_fOhm_m2": 1.52, "conductance_per_fOhm_m2": 0.3171, "perfect_crystal's_ballistic_conductance_per_fOhm_m2": 0.612, "percent_of_channels_reflected": 48.2, "program's_estimate_of_the_k_sum's_error_in_the_conductance_percent": 0.7}, "PBEsol": {"specific_resistance_fOhm_m2": 1.44, "conductance_per_fOhm_m2": 0.3274, "perfect_crystal's_ballistic_conductance_per_fOhm_m2": 0.621, "percent_of_channels_reflected": 47.3, "program's_estimate_of_the_k_sum's_error_in_the_conductance_percent": 0.6}, "LAK": {"specific_resistance_fOhm_m2": 1.58, "conductance_per_fOhm_m2": 0.3095, "perfect_crystal's_ballistic_conductance_per_fOhm_m2": 0.607, "percent_of_channels_reflected": 49.0, "program's_estimate_of_the_k_sum's_error_in_the_conductance_percent": 0.7}}, "clean_boundary's_specific_resistance_fOhm_m2": {"r²SCAN": 1.55, "PBEsol": 1.47, "LAK": 1.63}, "added_resistance_fOhm_m2": {"r²SCAN": -0.03, "PBEsol": -0.03, "LAK": -0.04}, "added_as_percent_of_the_clean": {"r²SCAN": -2, "PBEsol": -2, "LAK": -3}, "agreement": "The change is within our margin of 3% in every method.", "in_r²SCAN": {"guest's_neighbours_within_1.25_times_its_shortest_bonds_A": {"Ni": [2.23, 2.23], "Si": [2.26, 2.26, 2.66, 2.66]}, "widening_over_the_clean_boundary_A": 0.09, "grains'_slide_from_the_start_A": 0.0, "largest_change_in_a_distance_under_3.5_A_from_the_start_A": 0.04, "guest's_Bader_charge_e": "left out, as the program doubted its basins"}, "notes_on_the_results": {"doubts": ["In r²SCAN and PBEsol and LAK this cell or the clean one lacks the second, refined self-consistent run, so their difference is less sure."]}}, {"guests_per_nm2": 2.63, "guests'_spacing_along_their_rows_and_between_those_A": [6.1, 6.2], "doubts": ["Some of these results are doubtful; see the notes after them."], "results": {"r²SCAN": {"specific_resistance_fOhm_m2": 1.81, "conductance_per_fOhm_m2": 0.2907, "perfect_crystal's_ballistic_conductance_per_fOhm_m2": 0.612, "percent_of_channels_reflected": 52.5, "program's_estimate_of_the_k_sum's_error_in_the_conductance_percent": 0.7}, "PBEsol": {"specific_resistance_fOhm_m2": 1.75, "conductance_per_fOhm_m2": 0.2977, "perfect_crystal's_ballistic_conductance_per_fOhm_m2": 0.621, "percent_of_channels_reflected": 52.0, "program's_estimate_of_the_k_sum's_error_in_the_conductance_percent": 0.7}, "LAK": {"specific_resistance_fOhm_m2": 1.84, "conductance_per_fOhm_m2": 0.2868, "perfect_crystal's_ballistic_conductance_per_fOhm_m2": 0.607, "percent_of_channels_reflected": 52.8, "program's_estimate_of_the_k_sum's_error_in_the_conductance_percent": 0.7}}, "clean_boundary's_specific_resistance_fOhm_m2": {"r²SCAN": 1.55, "PBEsol": 1.47, "LAK": 1.63}, "added_resistance_fOhm_m2": {"r²SCAN": 0.25, "PBEsol": 0.28, "LAK": 0.21}, "added_as_percent_of_the_clean": {"r²SCAN": 16, "PBEsol": 19, "LAK": 13}, "agreement": "All 3 methods with a value have it raise the resistance, by 13% to 19%.", "in_r²SCAN": {"guest's_neighbours_within_1.25_times_its_shortest_bonds_A": {"Ni": [2.23, 2.23], "Si": [2.26, 2.26, 2.67, 2.67]}, "widening_over_the_clean_boundary_A": 0.29, "grains'_slide_from_the_start_A": 0.0, "largest_change_in_a_distance_under_3.5_A_from_the_start_A": 0.36, "guest's_Bader_charge_e": -1.19}, "notes_on_the_results": {"doubts": ["In r²SCAN and PBEsol and LAK this cell or the clean one lacks the second, refined self-consistent run, so their difference is less sure."]}}], "the_boundary": {"about": "In r²SCAN, for the clean boundary in the periodic bicrystal. A bond joins unlike atoms within 2.94 Å. An atom is disturbed if its neighbours lie, as a root mean square, over a tenth of the shortest bond from their places in either grain.", "lattice_constants_A": [5.111, 3.345, 5.569], "energy_J_m2": 0.748, "excess_volume_A3_per_A2": 0.21, "repeat's_area_A2": 38.1, "the_boundary's_plane_is": "a mirror", "disturbed_atoms_per_nm2": 36.8, "net_bonds_missing_per_nm2": 10.5, "shortest_distances_A": {"bicrystal": {"Ni–Ni": 2.59, "Ni–Si": 2.23, "Si–Si": 2.27}, "bulk": {"Ni–Ni": 2.64, "Ni–Si": 2.26, "Si–Si": 2.65}}}, "structure_at_2.63_guests_per_nm2": {"guest's_place_among_the_atoms_between_counted_from_0": 32, "repeat_in_the_plane_A": [[6.1081, 0.0, 0.0], [-1.8314, 6.2326, 0.0]], "lower_crystal": {"fills_the_heights_below_A": 2.607, "vectors_A": [[6.1081, 0.0, 0.0], [-1.8314, 6.2326, 0.0], [-1.8314, 1.2567, 2.5006]], "atoms_A": [["Ni", -0.724, -0.008, 2.474], ["Ni", 0.433, 3.718, 3.686], ["Ni", 2.572, 3.738, 5.242], ["Ni", 1.415, 0.013, 4.03], ["Si", 0.008, 3.221, 1.387], ["Si", -0.298, 1.54, 4.244], ["Si", 1.84, 0.51, 6.328], ["Si", 2.147, 2.191, 3.471]]}, "atoms_between_A": [["Ni", 4.404, 2.477, 2.74], ["Si", 2.146, 2.183, 3.472], ["Ni", 0.435, 3.713, 3.688], ["Si", 1.842, 5.479, 3.825], ["Si", 4.288, 4.474, 3.884], ["Ni", 1.417, 0.007, 4.031], ["Si", -0.298, 1.533, 4.246], ["Ni", 3.554, 1.24, 4.977], ["Ni", 2.577, 3.729, 5.237], ["Si", 0.317, 3.437, 5.971], ["Ni", -1.396, 4.963, 6.19], ["Si", 1.839, 0.497, 6.325], ["Si", 2.459, 5.724, 6.391], ["Ni", 5.689, 1.267, 6.538], ["Si", 3.978, 2.792, 6.746], ["Ni", 1.72, 2.49, 7.47], ["Ni", 0.74, 4.971, 7.74], ["Si", 4.605, 4.686, 8.502], ["Ni", 4.702, -0.01, 8.678], ["Si", 0.011, 1.753, 8.846], ["Si", 2.438, 0.736, 8.878], ["Ni", 3.85, 2.513, 9.024], ["Si", 2.143, 4.039, 9.228], ["Ni", -0.144, 3.704, 10.065], ["Ni", 0.708, 0.002, 10.229], ["Si", 2.75, 5.963, 10.989], ["Ni", 2.805, 1.169, 11.118], ["Si", 4.336, 2.766, 11.319], ["Ni", 2.067, 3.687, 11.454], ["Si", 0.621, 1.919, 11.53], ["Si", 0.366, 5.271, 11.686], ["Ni", 4.999, 1.181, 12.854], ["S", 3.69, 4.299, 12.855], ["Si", 0.366, 5.271, 14.024], ["Si", 0.621, 1.919, 14.18], ["Ni", 2.066, 3.686, 14.256], ["Si", 4.336, 2.766, 14.39], ["Ni", 2.805, 1.169, 14.591], ["Si", 2.75, 5.963, 14.72], ["Ni", 0.708, 0.001, 15.481], ["Ni", -0.144, 3.704, 15.644], ["Si", 2.143, 4.039, 16.481], ["Ni", 3.851, 2.513, 16.685], ["Si", 2.438, 0.736, 16.831], ["Si", 0.011, 1.753, 16.864], ["Ni", 4.702, -0.01, 17.031], ["Si", 4.605, 4.685, 17.208], ["Ni", 0.74, 4.971, 17.97], ["Ni", 1.721, 2.49, 18.24], ["Si", 3.978, 2.792, 18.963], ["Ni", 5.69, 1.267, 19.172], ["Si", 2.459, 5.724, 19.319], ["Si", 1.839, 0.497, 19.385], ["Ni", -1.395, 4.963, 19.519], ["Si", 0.317, 3.437, 19.738], ["Ni", 2.577, 3.729, 20.472], ["Ni", 3.555, 1.24, 20.733], ["Si", -0.298, 1.533, 21.463], ["Ni", 1.417, 0.007, 21.678], ["Si", 4.288, 4.474, 21.826], ["Si", 1.842, 5.479, 21.885], ["Ni", 0.435, 3.713, 22.021], ["Si", 2.147, 2.183, 22.238], ["Ni", 4.404, 2.477, 22.969]], "upper_crystal": {"fills_the_heights_above_A": 23.102, "vectors_A": [[-6.1081, 0.0, 0.0], [1.8314, -6.2326, 0.0], [1.8314, -1.2567, 2.5006]], "atoms_A": [["Ni", 5.017, 6.251, 15.467], ["Ni", 3.86, 2.526, 16.678], ["Ni", 1.722, 2.506, 18.234], ["Ni", 2.879, 6.231, 17.022], ["Si", 4.286, 3.023, 14.38], ["Si", 4.592, 4.704, 17.237], ["Si", 2.454, 5.734, 19.321], ["Si", 2.147, 4.053, 16.464]]}}, "run_times": ["r²SCAN relaxation between two leads, in our DFT code (110 atoms): 18 s on one H200.", "r²SCAN relaxation of a bicrystal and its third vector, in our DFT code, 4 runs (80 to 240 atoms): 52 to 205 s each on 32 vCPUs (AMD EPYC, AMD EPYC 9755).", "r²SCAN relaxation between two leads, in our DFT code, 2 runs (110 to 330 atoms): 172 to 1,004 s each on 32 vCPUs (AMD EPYC 9755).", "r²SCAN transmission in our DFT code (480 atoms): 662 s on one H100.", "PBEsol transmission in our DFT code (480 atoms): 544 s on one H100.", "LAK transmission in our DFT code (480 atoms): 1,542 s on one H100.", "r²SCAN transmission in our DFT code, 2 runs (160 atoms): 1,984 to 2,410 s each on 32 vCPUs (AMD EPYC 9755, Intel Xeon).", "PBEsol transmission in our DFT code, 2 runs (160 atoms): 1,133 to 2,954 s each on 32 vCPUs (Intel Xeon).", "LAK transmission in our DFT code, 2 runs (160 atoms): 3,006 to 3,044 s each on 32 vCPUs (AMD EPYC 9755, Intel Xeon)."]}